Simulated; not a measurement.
{"formula": "NaLi3Si6", "space_group": "Pnma", "property": "orbital make-up of the electronic states", "method": {"name": "r²SCAN, with Löwdin's projections of the states", "program": "our DFT code", "known_error": "In our tests on 61 crystals, our DFT code and VASP agreed within 0.05 eV on a centre and 1 point on a share nine times in ten, but another choice of orbitals often changes a share by 10 to 60% of itself, and typically moves a centre by 0.1 eV, or by 0.3 for an early metal's d and 0.7 for a metal's p."}, "notes": ["Our DFT code projects the states on free atoms' orbitals, made orthogonal by Löwdin's method, and our own script averages over energy, so counts and shares are approximate.", "A shell's centre is the mean energy of the middle 80% of its filled states, over all its element's atoms, and its marks are the means around their 10% and 90% points. Its count includes its share of the bonds, so a formally empty shell has one too.", "Energies are from the valence-band top, and states are counted down to −17 eV. A shell may have gaps between its marks, so its centre is a mean and needn't be a level. Weight in a distant band can pull a mark far out, and the centre too.", "The shares of the highest filled and the lowest empty state are means over any states that are degenerate with them. Those within 0.3 eV can differ, since a flatter band nearby can outweigh that state."], "caution": "Some of these results are doubtful; see the notes after them.", "structure": {"cell": {"a": 17.921, "b": 3.793, "c": 10.296}, "sites": [["Na", "4c", 0.0762, 0.25, 0.2494], ["Li", "4c", 0.028, 0.25, 0.5915], ["Li", "4c", 0.1873, 0.25, 0.9365], ["Li", "4c", 0.4323, 0.25, 0.5145], ["Si", "4c", 0.0547, 0.25, 0.8334], ["Si", "4c", 0.1959, 0.25, 0.4758], ["Si", "4c", 0.2488, 0.25, 0.2576], ["Si", "4c", 0.2944, 0.25, 0.64], ["Si", "4c", 0.3822, 0.25, 0.0039], ["Si", "4c", 0.3829, 0.25, 0.2416]], "relaxed_in": "r²SCAN", "starting_structure": "a calculated one from the Materials Project"}, "values": {"filled_shells": {"Si 3p": {"electrons_per_atom": 3.1, "centre_eV": -3.67, "lower_mark_eV": -8.4, "upper_mark_eV": -1.3}}, "shares_within_0.3_eV_of_the_valence_band_top_percent": {"Si 3p": 89, "the rest": 11}, "shares_within_0.3_eV_of_the_conduction_band_bottom_percent": {"Si 3p": 47, "the rest": 53}, "shares_of_the_highest_filled_state_percent": {"Si 3p": 89, "the rest": 11}, "shares_of_the_lowest_empty_state_percent": {"Si 3p": 52, "the rest": 48}}, "ground_state": {"method": "r²SCAN", "program": "our DFT code", "energy_above_hull_meV_per_atom": 0, "magnetic_order": "none"}, "notes_on_the_results": {"notes": ["The rest of the states lies in shells that aren't named, such as most elements' outer s, or in no orbital, as between the atoms. At the conduction-band bottom it is so large that the named shells are a poor description. Most metals' empty p shells aren't projected on, so their neighbours' counts and shares take in part of that weight.", "The remaining notes are on the crystal's structure and ground state.", "In r²SCAN, a gap as narrow as this crystal's is often half the real one, or less."]}, "run_times": {"this_property": ["Our DFT code, r²SCAN single point with density of states (40 atoms, 72 k-points, 360-point k-mesh for the density of states): 82 s on 16 vCPUs (AMD EPYC)."]}}